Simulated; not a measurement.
{"formula": "NaLaMgTeO6", "space_group": "P2_1/m", "property": "orbital make-up of the electronic states", "method": {"name": "r²SCAN, with Löwdin's projections of the states", "program": "our DFT code", "known_error": "In our tests on 61 crystals, our DFT code and VASP agreed within 0.05 eV on a centre and 1 point on a share nine times in ten, but another choice of orbitals often changes a share by 10 to 60% of itself, and typically moves a centre by 0.1 eV, or by 0.3 for an early metal's d and 0.7 for a metal's p."}, "notes": ["Our DFT code projects the states on free atoms' orbitals, made orthogonal by Löwdin's method, and our own script averages over energy, so counts and shares are approximate.", "A shell's centre is the mean energy of the middle 80% of its filled states, over all its element's atoms, and its marks are the means around their 10% and 90% points. Its count includes its share of the bonds, so a formally empty shell has one too.", "What a shell has below the lowest energy that is counted, as in the 2s bands of N, O and F, is left out, so its count can be short.", "Energies are from the valence-band top, and states are counted down to −12 eV, or −17 for Te 5s. A shell may have gaps between its marks, so its centre is a mean and needn't be a level. Weight in a distant band can pull a mark far out, and the centre too.", "The shares of the highest filled and the lowest empty state are means over any states that are degenerate with them. Those within 0.3 eV can differ, since a flatter band nearby can outweigh that state.", "The rest of the states lies in shells that aren't named, such as most elements' outer s, or in no orbital, as between the atoms. Most metals' empty p shells aren't projected on, so their neighbours' counts and shares take in part of that weight.", "The d shell of La is wide enough to take in part of the neighbours' states, so its weight in the filled states can be too high.", "The f shell of La is empty in the free atom, so its count is mixed in from other states, and its weight in the filled states depends much on the projection.", "r²SCAN puts the empty f levels of La too low, so their share of the lowest empty states can be too high.", "These states are calculated without spin–orbit coupling, which would split Te 5p.", "The remaining notes are on the crystal's structure and ground state.", "The gap in r²SCAN is typically 20 to 30% too narrow, by our tests."], "structure": {"cell": {"a": 5.569, "b": 5.542, "c": 7.86, "beta": 90.29}, "sites": [["Na", "2e", 0.2364, 0.25, 0.4993], ["La", "2e", 0.2451, 0.25, 0.0012], ["Mg", "2e", 0.7484, 0.25, 0.2682], ["Te", "2e", 0.7445, 0.25, 0.7434], ["O", "2e", 0.6695, 0.25, 0.5132], ["O", "2e", 0.8069, 0.25, 0.9931], ["O", "4f", 0.0162, 0.5051, 0.2662], ["O", "4f", 0.4951, 0.509, 0.2008]], "relaxed_in": "r²SCAN", "starting_structure": "a calculated one from the Materials Project"}, "values": {"filled_shells": {"La 5d": {"electrons_per_atom": 1.1, "centre_eV": -2.43, "lower_mark_eV": -4.9, "upper_mark_eV": -0.9}, "La 4f": {"electrons_per_atom": 0.2, "centre_eV": -1.5, "lower_mark_eV": -4.1, "upper_mark_eV": -0.4}, "Te 5s": {"electrons_per_atom": 0.6, "centre_eV": -8.95, "lower_mark_eV": -9.8, "upper_mark_eV": -8.4}, "Te 5p": {"electrons_per_atom": 1.2, "centre_eV": -5.1, "lower_mark_eV": -5.8, "upper_mark_eV": -3.8}, "O 2p": {"electrons_per_atom": 5.1, "centre_eV": -2.0, "lower_mark_eV": -5.1, "upper_mark_eV": -0.4}}, "shares_within_0.3_eV_of_the_valence_band_top_percent": {"O 2p": 96, "La 5d": 1, "La 4f": 1, "the rest": 2}, "shares_within_0.3_eV_of_the_conduction_band_bottom_percent": {"O 2p": 32, "Te 5s": 29, "La 4f": 5, "La 5d": 1, "the rest": 34}, "shares_of_the_highest_filled_state_percent": {"O 2p": 97, "La 4f": 2, "the rest": 1}, "shares_of_the_lowest_empty_state_percent": {"O 2p": 29, "Te 5s": 28, "La 4f": 4, "La 5d": 1, "the rest": 39}}, "ground_state": {"method": "r²SCAN", "program": "our DFT code", "energy_above_hull_meV_per_atom": 0, "magnetic_order": "none"}, "run_times": {"this_property": ["Our DFT code, r²SCAN single point with density of states (20 atoms, 100 k-points, 700-point k-mesh for the density of states): 38 s on 16 vCPUs (AMD EPYC)."]}}